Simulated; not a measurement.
{"formula": "Cu2SeS", "space_group": "P-4m2", "property": "relaxed structure and formation energy", "method": {"name": "r²SCAN", "program": "dft", "known_error": "On compounds other than oxides and halides in our tests, it missed measured formation enthalpies by 0.06 eV per atom and volumes by 1.6% on average. Its competing phases and elements may have used one too. Put on one zero, their energies agreed within 0.13 meV per atom in nine of ten, but about one magnetic run in fifty ended in another state."}, "notes": ["A learned potential took the relaxation's first steps, and DFT finished it. No distortion of lower symmetry was looked for, except any that an order of spins or orbitals brings, so the crystal may be unstable against one.", "The hull is built from a list of measured and predicted phases of these elements, in the same method. Most of those were relaxed by a learned potential and then loosely by DFT, which in a few left the potential's cell as it was.", "In our tests the cohesive energies of 22 transition metals missed by 0.4 eV per atom on average, and a compound carries its elements' errors in proportion.", "The states at the Fermi level are averaged over about 0.1 eV.", "The formation energy is relative to fcc Cu, trigonal Se and orthorhombic S₈."], "values": {"formation_energy_eV_per_atom": -0.237, "energy_above_hull_meV_per_atom": 15, "cohesive_energy_eV_per_atom": 3.55, "band_gap_eV": 0.0, "states_at_fermi_level_per_eV_per_atom": 0.82, "unenhanced_sommerfeld_coefficient_mJ_per_K2_per_mol_of_atoms": 1.93, "density_g_per_cm3": 5.31, "volume_Å3_per_atom": 18.61, "magnetic_order": "none", "dimensions_of_bonding": 3, "is_polar": false, "nearest_neighbours_Å": {"Cu–S": 2.23, "Cu–Se": 2.36}, "neighbours": {"Cu": "2 S at 2.23 Å and 2 Se at 2.36 Å [CuS₂Se₂ tetrahedron, angles 105 to 114°]", "Se": "4 Cu at 2.36 Å", "S": "4 Cu at 2.23 Å"}, "shortest_distances_of_other_pairs_Å": {"Cu–Cu": 3.6}, "lowest_mixture_of_other_formulas": [{"formula": "Cu3Se2S", "space_group": "Cmcm", "share_of_atoms": 0.75, "formation_energy_eV_per_atom": -0.239, "structure_is_from": "OQMD"}, {"formula": "CuS", "space_group": "R-3m", "share_of_atoms": 0.25, "formation_energy_eV_per_atom": -0.293, "structure_is_from": "our own calculations"}], "energy_above_that_mixture_meV_per_atom": 15}, "structure": {"cell": {"a": 3.74, "c": 5.322}, "sites": [["Cu", "2g", 0, 0.5, 0.2712], ["Se", "1a", 0, 0, 0], ["S", "1c", 0.5, 0.5, 0.5]], "relaxed_in": "r²SCAN", "before_relaxation": {"source": "a calculated one, made by putting other elements into a structure from the Materials Project or the Crystallography Open Database and relaxing it with the learned potential PET-OMat", "space_group": "P-4m2", "cell": {"a": 3.779, "c": 5.347}, "sites": [["Cu", "2g", 0, 0.5, 0.2731], ["Se", "1a", 0, 0, 0], ["S", "1c", 0.5, 0.5, 0.5]]}}, "notes_on_the_results": {"notes": ["Through its 2 Se and 2 S, Cu shares corners with 12 Cu (Cu–S/Se–Cu 105 to 114°).", "The CuS in the mixture lies 8 meV per atom below a measured form, which is in space group P6_3/mmc (COD 9009723).", "Another structure of this formula, one from Alexandria in space group I-42d, lies 3 meV per atom above the crystal, which counts as a tie, and has nearly the same volume.", "No lower state came from starting with parallel or opposed spins."]}, "run_times": {"relaxation_and_ground_state": ["r²SCAN single point, 12 runs: from 10 s (4 atoms, 108 k-points, spin-polarised) to 26 s (8 atoms, 250 k-points, spin-polarised, light settings) on 4 vCPUs (AMD EPYC), summing to 3.0 min.", "r²SCAN relaxation (4 atoms, 490 k-points, 4 steps): 14 s on 4 vCPUs (AMD EPYC).", "r²SCAN relaxation (4 atoms, 2,916 k-points, 5 steps): 15 s on 16 vCPUs (AMD EPYC).", "r²SCAN single point with band energies (4 atoms, 576 k-points, bands at 270 k-points): 23 s on 4 vCPUs (AMD EPYC).", "Together these used 19 vCPU-minutes."]}}